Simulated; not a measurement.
{"property": "XPS core-level shifts at a defect", "host": "wurtzite ZnO", "formula": "ZnO", "space_group": "P6_3mc", "defect": "Ga on a site of Zn next to Mg on a site of Zn", "symbol": "Ga_Zn–Mg_Zn(+1)", "charge": 1, "series": ["Core-level shifts of Ga in wurtzite ZnO", "Core-level shifts of Mg in wurtzite ZnO", "Core-level shifts of the host's atoms around a guest on a site of Zn next to Mg on a site of Zn in wurtzite ZnO"], "method": "Every value is calculated by DFT, and not measured, in the plane-wave PAW program VASP 6.6.1. The cell has 140 sites, on a lattice from r²SCAN in our DFT code, with one mean-value k-point, a cutoff of 410 eV, a finer grid for the density than usual and the PAW files Ga_d_GW, Mg_GW, O and Zn. The start is the lowest state of this charge in an earlier search of many sites, shapes and spins, in r²SCAN and HSE06. Its relaxation is in the meta-GGA r²SCAN, as a closed shell. That state's bonds, charges and core levels are used to choose at most three atoms, within 5.5 Å of the defect. On that structure, r²SCAN, the screened hybrid HSE06 and the GGA PBEsol give each one's binding energy as the difference of two total energies (ΔSCF), without and with a whole core hole. Its electron leaves the cell, the valence electrons relax, and the atoms and the other core electrons are held. The hole has no spin, and there is no spin–orbit coupling. Such an energy holds a constant of the PAW file, so only its shift is given, from a reference in the same supercell. Our own code aligns each cell with the perfect one by its far atoms' core levels, and takes out the potential of a charged defect's images, as Kumagai and Oba's point charges (Phys. Rev. B 89, 195205) in the crystal's calculated static permittivity. Bader charges are from critic2, with the smooth valence density summed in the whole density's basins, so they can differ from all-electron ones. The warm-ups start from neutral atoms' density, which in a charged cell draws a harmless warning from VASP's mixer (BRMIX).", "definitions": "A positive shift is to a higher binding energy. It's that between two peaks of one sample, with one Fermi level, in the limit of few defects. A defect that moves the Fermi level also moves all the peaks together, which isn't counted. A charged defect's own potential is counted, with no screening by free carriers or by a nearby defect of the other sign. The initial-state part is from the Kohn–Sham core level in the ground state, and the screening part is the rest, which is negative where the electrons screen the hole better than at the reference. The final state is the one that an SCF with a closed shell reached, and there are no satellites, widths or intensities. Few atoms lie beside a dilute defect, so a shift doesn't show that its peak could be seen. A small v is a vacancy.", "lab_check": "This method missed its lab check, whose mark was a mean miss of 25%. On 36 shifts of a host's atom with one or two known bonds changed, r²SCAN's mean miss was 0.63 eV, or 56% of the measured shifts' mean size (59% in HSE06 and 52% in PBEsol). Of the 34 that were measured at 0.3 eV or more, it gave 33 the right sign and 1 almost no shift, but it gave the smaller shift of Si–H in silicon the wrong sign. All are lines of O, C, Si, Ge or As, so no metal's line was checked, and none was measured at a lone defect in a bulk crystal. They are of the same bond at a surface, at an interface or in a film, where its strain, screening and charge differ. Our shift was too large in 13 of the 14 where our defect was charged (mostly O–H), and too small in 15 of the 22 where it was neutral. On 6 shifts between two forms of a guest, mostly in heavily doped or implanted samples, r²SCAN's mean miss was 2.55 eV (89%), with every sign right. Most of that miss is from two shifts in SiO₂ between forms of opposite charge, which it made about 2.5 times too large.", "known_error": "In our tests in r²SCAN, a cell about twice as large moved 35 shifts at 16 charged defects by a mean 0.02 eV (1.5% of their mean size) and at most 0.08, and 12 shifts at 6 neutral ones by a mean 0.04 eV (6%) and at most 0.15, at a deep defect in silicon. A cutoff of 600 eV with harder PAW files for the light elements moved 20 shifts by a mean 0.01 eV (0.7%). Like atoms' core levels in the perfect cells differ by up to 0.04 eV, and mostly by under 0.01, so a shift of under 0.1 eV means little. Searching 61 defects again, with three times the random moves, found a lower state at 7 of their 183 stable charges (4%).", "notes": ["In our test on one pair of gas molecules, the frozen core of this PAW file for Mg made the Mg 2p shift 13% larger than all-electron ΔSCF's in PySCF."], "lines": [{"line": "Ga 2p", "atom": "Ga1", "which": "the defect's own Ga", "neighbours_in_r²SCAN": "4 O at 1.87 to 1.88 Å", "Bader_charge_in_r²SCAN_e": 1.86, "against": "the line of Ga_Zn(+1) in the same crystal", "shift_eV": {"r²SCAN": 0.02, "HSE06": 0.01, "PBEsol": 0.01}, "agreement_between_methods": "The three methods agree that it's within 0.1 eV of zero. They span 0.01 eV.", "parts_in_r²SCAN_eV": {"initial_state": 0.0, "screening": 0.02}, "alignment_and_images_included_in_r²SCAN_eV": 0.01, "reference_sites_in_r²SCAN": [{"neighbours": "4 O at 1.87 to 1.88 Å", "Bader_charge_e": 1.86}]}, {"line": "Mg 2p", "atom": "Mg2", "which": "the defect's own Mg", "neighbours_in_r²SCAN": "4 O at 1.95 to 2.00 Å", "Bader_charge_in_r²SCAN_e": 1.66, "against": "the line of Mg_Zn(0) in the same crystal", "shift_eV": {"r²SCAN": 0.57, "HSE06": 0.59, "PBEsol": 0.54}, "agreement_between_methods": "The three methods agree on the sign. They span 0.05 eV, or 9% of their mean size.", "parts_in_r²SCAN_eV": {"initial_state": 0.56, "screening": 0.01}, "alignment_and_images_included_in_r²SCAN_eV": 0.4, "reference_sites_in_r²SCAN": [{"neighbours": "4 O at 1.95 to 1.96 Å", "Bader_charge_e": 1.66}]}, {"line": "O 1s", "atom": "O6", "which": "the O whose bonds the defect changes most, or one of several such, which is on or near a site of its own, 1.9 Å from the nearest part of the defect", "neighbours_in_r²SCAN": "1 Ga at 1.88 Å, 1 Mg at 2.00 Å and 2 Zn at 2.03 Å", "Bader_charge_in_r²SCAN_e": -1.36, "against": "the line of O in the perfect crystal", "shift_eV": {"r²SCAN": 1.04, "HSE06": 1.1, "PBEsol": 0.94}, "agreement_between_methods": "The three methods agree on the sign. They span 0.16 eV, or 16% of their mean size.", "parts_in_r²SCAN_eV": {"initial_state": 0.82, "screening": 0.22}, "alignment_and_images_included_in_r²SCAN_eV": 0.42, "reference_sites_in_r²SCAN": [{"neighbours": "4 Zn at 1.97 to 1.98 Å", "Bader_charge_e": -1.27}]}], "structure_in_r²SCAN": {"shape": "One Ga lies on a 4-fold site of Zn, with 4 O at 1.87 to 1.88 Å. One Mg lies on a 4-fold site of Zn, with 4 O at 1.95 to 2.00 Å. Those two atoms are 3.21 Å apart.", "largest_force_eV_per_Å": 0.03, "triplet_above_the_closed_shell_at_this_structure_and_k_point_eV": 2.06, "nearest_and_most_shifted_atoms": {"columns": "atom, x, y and z (Å from the defect's middle), Bader charge (e), and initial-state shift (eV; Ga 2p, Mg 2p, O 1s and Zn 2p) from its own site in the perfect crystal, or for one of the defect's own atoms from its reference", "rows": ["Ga1 0.000 -0.940 -1.303 +1.86 +0.00", "Mg2 0.000 0.941 1.303 +1.66 +0.56", "O3 1.536 -1.822 -1.894 -1.29 +0.99", "O4 -1.536 -1.822 -1.894 -1.29 +0.99", "O5 0.000 0.837 -1.886 -1.29 +0.99", "O6 0.000 -0.921 0.574 -1.36 +0.82", "O7 1.602 1.854 0.679 -1.36 +0.14", "O8 -1.602 1.854 0.679 -1.36 +0.13", "O9 0.000 0.923 3.253 -1.36 +0.11", "Zn10 1.605 1.863 3.921 +1.27 +0.28", "Zn11 -1.606 1.862 3.922 +1.27 +0.28", "Zn12 1.643 1.882 -1.289 +1.27 +0.54", "Zn13 -1.646 1.883 -1.288 +1.27 +0.54", "O14 0.000 -0.933 -4.514 -1.27 +0.43", "Zn15 -1.634 -1.881 1.311 +1.27 +0.56", "Zn16 1.633 -1.882 1.314 +1.27 +0.56"]}, "references": {"Ga_Zn(+1)": "One Ga lies on a 4-fold site of Zn, with 4 O at 1.87 to 1.88 Å.", "Mg_Zn(0)": "One Mg lies on a 4-fold site of Zn, with 4 O at 1.95 to 1.96 Å."}, "primitive_cell_Å": ["3.2354 0.0000 0.0000", "-1.6177 2.8020 0.0000", "0.0000 0.0000 5.2115"], "supercell_matrix": [[2, 4, -1], [1, -3, -1], [-4, -3, -1]], "nearest_image_Å": 12.4}, "run_times": ["r²SCAN relaxation in VASP, with core levels and a triplet's single point, 3 runs (140 atoms): 430 to 852 s each on 16 vCPUs (AMD EPYC, Intel Xeon).", "r²SCAN relaxation of the perfect cell in VASP, with core levels (140 atoms): 606 s on 16 vCPUs (AMD EPYC).", "r²SCAN single point in VASP, and its Bader charges in critic2, 4 runs (140 atoms): 355 to 525 s each on 16 vCPUs (AMD EPYC, Intel Xeon).", "r²SCAN single points without a core hole and with each, in VASP, from a semilocal warm-up, 4 runs (140 atoms): 531 to 1,777 s each on 16 vCPUs (AMD EPYC).", "HSE06 single point without a core hole, in VASP, from a semilocal warm-up, 4 runs (140 atoms): 999 to 1,924 s each on 16 vCPUs (AMD EPYC, Intel Xeon).", "HSE06 single point with a core hole, in VASP, from a semilocal warm-up, 6 runs (140 atoms): 1,255 to 1,996 s each on 16 vCPUs (AMD EPYC, Intel Xeon).", "PBEsol single points without a core hole and with each, in VASP, from a semilocal warm-up, 4 runs (140 atoms): 320 to 657 s each on 16 vCPUs (AMD EPYC, Intel Xeon).", "PBEsol single point without a core hole, in VASP, from a semilocal warm-up (140 atoms): 241 s on 16 vCPUs (AMD EPYC)."]}